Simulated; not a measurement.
{"formula": "Ca3La2Si4", "space_group": "P2_1/c", "property": "orbital make-up of the electronic states", "method": {"name": "r²SCAN, with Löwdin's projections of the states", "program": "our DFT code", "known_error": "In our tests on 61 crystals, our DFT code and VASP agreed within 0.05 eV on a centre and 1 point on a share nine times in ten, but another choice of orbitals often changes a share by 10 to 60% of itself, and typically moves a centre by 0.1 eV, or by 0.3 for an early metal's d and 0.7 for a metal's p."}, "notes": ["Our DFT code projects the states on free atoms' orbitals, made orthogonal by Löwdin's method, and our own script averages over energy, so counts and shares are approximate.", "A shell's centre is the mean energy of the middle 80% of its filled states, over all its element's atoms, and its marks are the means around their 10% and 90% points. Its count includes its share of the bonds, so a formally empty shell has one too.", "Energies are from the valence-band top, and states are counted down to −12 eV, or −17 for La 5d and Si 3p. A shell may have gaps between its marks, so its centre is a mean and needn't be a level. Weight in a distant band can pull a mark far out, and the centre too.", "The shares of the highest filled and the lowest empty state are means over any states that are degenerate with them. Those within 0.3 eV can differ, since a flatter band nearby can outweigh that state.", "The rest of the states lies in shells that aren't named, such as most elements' outer s, or in no orbital, as between the atoms. Most metals' empty p shells aren't projected on, so their neighbours' counts and shares take in part of that weight.", "The empty d shell of Ca is projected on for the shares, and not for the counts.", "The d shells of Ca and La are wide enough to take in part of the neighbours' states, so their weight in the filled states can be too high.", "The f shell of La is empty in the free atom, so its count is mixed in from other states, and its weight in the filled states depends much on the projection.", "r²SCAN puts the empty f levels of La too low, so their share of the lowest empty states can be too high."], "caution": "The crystal's structure or ground state is in some doubt; see the notes after the results.", "structure": {"cell": {"a": 8.017, "b": 8.001, "c": 7.623, "beta": 105.13}, "sites": [["Ca", "2a", 0, 0, 0], ["Ca", "4e", 0.257, 0.1812, 0.7481], ["La", "4e", 0.2985, 0.6876, 0.9084], ["Si", "4e", 0.0098, 0.6088, 0.114], ["Si", "4e", 0.4238, 0.0248, 0.1175]], "relaxed_in": "r²SCAN", "starting_structure": "a calculated one from the Alexandria database"}, "values": {"filled_shells": {"La 5d": {"electrons_per_atom": 2.1, "centre_eV": -1.92, "lower_mark_eV": -6.2, "upper_mark_eV": -0.5}, "La 4f": {"electrons_per_atom": 0.2, "centre_eV": -1.15, "lower_mark_eV": -3.9, "upper_mark_eV": -0.3}, "Si 3p": {"electrons_per_atom": 3.5, "centre_eV": -1.74, "lower_mark_eV": -3.9, "upper_mark_eV": -0.5}}, "shares_within_0.3_eV_of_the_valence_band_top_percent": {"Si 3p": 50, "Ca 3d": 24, "La 5d": 18, "La 4f": 4, "the rest": 5}, "shares_within_0.3_eV_of_the_conduction_band_bottom_percent": {"La 5d": 53, "Ca 3d": 22, "Si 3p": 12, "La 4f": 3, "the rest": 10}, "shares_of_the_highest_filled_state_percent": {"Si 3p": 51, "Ca 3d": 27, "La 5d": 13, "La 4f": 6, "the rest": 2}, "shares_of_the_lowest_empty_state_percent": {"La 5d": 56, "Ca 3d": 24, "Si 3p": 9, "La 4f": 2, "the rest": 10}}, "ground_state": {"method": "r²SCAN", "program": "our DFT code", "energy_above_hull_meV_per_atom": 6, "magnetic_order": "none"}, "notes_on_the_results": {"notes": ["The remaining notes are on the crystal's structure and ground state.", "The crystal lies 6 meV per atom above another structure of this formula, one built by analogy with a form of Pr₂Sc₃Si₄, in space group Pnma.", "In r²SCAN, a gap as narrow as this crystal's is often half the real one, or less."]}, "run_times": {"this_property": ["Our DFT code, r²SCAN single point with density of states, 2 runs (18 atoms, 4×4×4 k-mesh, 392-point k-mesh for the density of states): 62 s each on 16 vCPUs (AMD EPYC).", "Of these, the runs added for the analysis of the shells (methods run: r²SCAN) used 17 vCPU-minutes.", "Of these, the runs added for the analysis of the band edges (methods run: r²SCAN) used 17 vCPU-minutes.", "A calculation may also rest on runs that weren't added for it."]}}